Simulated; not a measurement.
{"formula": "Ni3Pt4Si", "space_group": "I4/mmm", "property": "magnetic moments under pressure", "method": {"name": "r²SCAN, from cells of slightly less and more volume with the shape and atoms relaxed, at 0 K", "program": "dft", "known_error": "In our tests of r²SCAN on three strongly magnetic metals, the net moment's fall with pressure was within 12% of the measured one in two of them, but three times too small in YFe₂, and in 29 crystals whose d ln m/d ln V was 1 or more, another meta-GGA found no magnetic order in half, and typically differed by a factor of two in the rest."}, "notes": ["The values leave out spin–orbit coupling.", "The remaining notes are on the crystal's structure and ground state.", "r²SCAN can give a metal moments that are too large, or that the real one lacks, and can choose the wrong order."], "caution": "Some of these results are doubtful; see the notes after them.", "values": {"log_moment_slope_with_log_volume": 2.4, "hydrostatic_bulk_modulus_GPa": 231}, "structure": {"cell": {"a": 3.866, "c": 14.087}, "sites": [["Ni", "2a", 0, 0, 0], ["Ni", "4e", 0, 0, 0.2487], ["Pt", "8g", 0, 0.5, 0.1215], ["Si", "2b", 0, 0, 0.5]], "relaxed_in": "r²SCAN", "starting_structure": "a calculated one from the Alexandria database"}, "ground_state": {"method": "r²SCAN", "program": "dft", "energy_above_hull_meV_per_atom": 74, "magnetic_order": "ferromagnetic"}, "notes_on_the_results": {"notes": ["With 2% less and more volume (steps of 0.02 in ln V), and the shape and atoms relaxed, in the same magnetic order, the pressure changes by +4.82 and −4.41 GPa, which is a bulk modulus of 231 GPa. Each 1% of volume changes a by 0.28% and c by 0.44%.", "The integral of the spin density's size, which is 0.46 μB per atom, changes by −5.73% when squeezed and by +3.88% when stretched, so d ln m/d ln V is 2.40. The net moment changes by −0.185 and +0.118 μB per formula unit.", "Its elastic constants didn't settle whether the structure is mechanically stable, and these results are for it with its symmetry kept."]}, "run_times": {"this_property": ["r²SCAN relaxation in a fixed cell, 7 runs (8 atoms, 972 k-points, spin-polarised): from 12 s (1 step) to 31 s (3 steps) on 16 vCPUs, summing to 2.5 min."]}}